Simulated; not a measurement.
{"series": "W (in place of Ru) paired with another guest in Ru", "what_changes": "the other guest", "about": "These values are gathered from the members' own records, and the series may have further members that aren't given here. A pair of members is compared in the methods that have both. The methods disagree on it if two put it in opposite orders, each by more than any stated margin, and it's otherwise too close to tell if one is within that margin. Signs are counted likewise. A percentage is null where the mean size is within the margin. Agreement between methods doesn't show that they're right.", "quantities": [{"quantity": "the greatest binding energy among the forms calculated, positive where the two attract, in eV", "methods_and_checks": ["Plane-wave PAW DFT in VASP 6.6.1, at 0 K and with no zero-point energy, in one periodic supercell of the ideal crystal. The learned potential PET-MAD proposed starts, and r²SCAN relaxed them. PBEsol and RPBE are single points on those structures, scaled to each one's own volume, and might themselves prefer others. All three share r²SCAN's corrections for a denser k-mesh and for elastic images. Against five measured pairs of substitutional metals in Cu and Ag, r²SCAN's mean error is 0.03 eV (29%), and it missed our mark on their differences, so close members may be out of order. It binds six measured pairs with interstitial guests in Nb and Ta 8 to 80% too weakly, which met our mark for two interstitials, and missed it for an interstitial with a substitutional guest. Compounds haven't been checked. In three tests in Al and Cu, a larger cell moved r²SCAN's values by 0.001 to 0.08 eV (2 to 60%)."], "members": [{"member": "C (between the sites)", "note": "r²SCAN's are 2.07 Å apart. Its own record lists doubts.", "r²SCAN": 0.144, "PBEsol": 0.135, "RPBE": 0.129}, {"member": "H (between the sites)", "note": "r²SCAN's are 3.32 Å apart.", "r²SCAN": 0.022, "PBEsol": 0.022, "RPBE": 0.02}, {"member": "N (between the sites)", "note": "r²SCAN's are 2.02 Å apart. Its own record lists doubts.", "r²SCAN": 0.338, "PBEsol": 0.326, "RPBE": 0.309}, {"member": "O (between the sites)", "note": "r²SCAN's are 1.92 Å apart. Its own record lists doubts.", "r²SCAN": 0.378, "PBEsol": 0.359, "RPBE": 0.357}], "agreement": {"margin": 0.02, "all methods": {"on_each_member's_sign": {"agree": 3, "disagree": 0, "too_close_to_tell": 1}, "on_each_pair's_order": {"agree": 6, "disagree": 0}}, "PBEsol against r²SCAN": {"on_each_member's_sign": {"agree": 4, "disagree": 0}, "on_each_pair's_order": {"agree": 6, "disagree": 0}, "mean_difference": -0.01, "mean_absolute_difference_as_percent_of_the_mean_size": 4.5, "mean_absolute_difference_in_changes_between_members_as_percent_of_their_mean_size": 4.8}, "RPBE against r²SCAN": {"on_each_member's_sign": {"agree": 3, "disagree": 0, "too_close_to_tell": 1}, "on_each_pair's_order": {"agree": 6, "disagree": 0}, "mean_difference": -0.0168, "mean_absolute_difference_as_percent_of_the_mean_size": 7.6, "mean_absolute_difference_in_changes_between_members_as_percent_of_their_mean_size": 6.9}}}, {"quantity": "the binding energy of the closest form calculated (r²SCAN's lowest of any within 0.15 Å of the least distance), positive where the two attract, in eV", "methods_and_checks": ["Plane-wave PAW DFT in VASP 6.6.1, at 0 K and with no zero-point energy, in one periodic supercell of the ideal crystal. The learned potential PET-MAD proposed starts, and r²SCAN relaxed them. PBEsol and RPBE are single points on those structures, scaled to each one's own volume, and might themselves prefer others. All three share r²SCAN's corrections for a denser k-mesh and for elastic images. Against five measured pairs of substitutional metals in Cu and Ag, r²SCAN's mean error is 0.03 eV (29%), and it missed our mark on their differences, so close members may be out of order. It binds six measured pairs with interstitial guests in Nb and Ta 8 to 80% too weakly, which met our mark for two interstitials, and missed it for an interstitial with a substitutional guest. Compounds haven't been checked. In three tests in Al and Cu, a larger cell moved r²SCAN's values by 0.001 to 0.08 eV (2 to 60%)."], "members": [{"member": "C (between the sites)", "note": "r²SCAN's are 2.07 Å apart. Its own record lists doubts.", "r²SCAN": 0.144, "PBEsol": 0.135, "RPBE": 0.129}, {"member": "H (between the sites)", "note": "r²SCAN's are 2.00 Å apart.", "r²SCAN": -0.016, "PBEsol": -0.017, "RPBE": -0.02}, {"member": "N (between the sites)", "note": "r²SCAN's are 2.02 Å apart. Its own record lists doubts.", "r²SCAN": 0.338, "PBEsol": 0.326, "RPBE": 0.309}, {"member": "O (between the sites)", "note": "r²SCAN's are 1.92 Å apart. Its own record lists doubts.", "r²SCAN": 0.378, "PBEsol": 0.359, "RPBE": 0.357}], "agreement": {"margin": 0.02, "all methods": {"on_each_member's_sign": {"agree": 3, "disagree": 0, "too_close_to_tell": 1}, "on_each_pair's_order": {"agree": 6, "disagree": 0}}, "PBEsol against r²SCAN": {"on_each_member's_sign": {"agree": 3, "disagree": 0, "too_close_to_tell": 1}, "on_each_pair's_order": {"agree": 6, "disagree": 0}, "mean_difference": -0.0103, "mean_absolute_difference_as_percent_of_the_mean_size": 4.7, "mean_absolute_difference_in_changes_between_members_as_percent_of_their_mean_size": 4.1}, "RPBE against r²SCAN": {"on_each_member's_sign": {"agree": 3, "disagree": 0, "too_close_to_tell": 1}, "on_each_pair's_order": {"agree": 6, "disagree": 0}, "mean_difference": -0.0173, "mean_absolute_difference_as_percent_of_the_mean_size": 7.9, "mean_absolute_difference_in_changes_between_members_as_percent_of_their_mean_size": 5.9}}}]}